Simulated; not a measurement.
{"formula": "CoSb2O6", "space_group": "P-31m", "property": "lattice thermal conductivity", "of": {"temperature_K": 600}, "method": {"name": "the phonons' Boltzmann equation with three-phonon, four-phonon and isotope scattering but none by spins, and wave-like tunnelling between branches, on forces from r²SCAN+U", "program": "The DFT code, phono3py 4.13 and FourPhonon 1.3, with our own scripts for the force constants", "known_error": "In our test of r²SCAN near 300 K on 44 crystals that are bonded in three dimensions, it lay typically 13% above single crystals' measured values and 50% above polycrystals', and one in ten was off by a factor of 2. None of those was a metal or a magnet, or held hydrogen."}, "notes": ["The crystal is taken as perfectly ordered, and any mixing of its elements on one kind of site, as in a solid solution, would usually lower the conductivity, and greatly if their masses differ widely.", "The conductivity is a mean over directions, for the perfect lattice as it is at 0 K, whether or not that survives to this temperature.", "The force constants were fitted to the forces in 52 randomly displaced supercells, with Born charges found by perturbation theory with PBEsol+U, on the crystal as relaxed in that, with a U of 3.32 eV on Co.", "The forces are those of the antiferromagnetic state that was calculated, at 0 K. Heat that the spins carry is left out, and so is their scattering of phonons. That scattering would lower the lattice's part, above all where the spins are disordered. In our test at 300 K, MnF₂, MnO and MnTe, and NiO and Fe₂O₃ with a U, came out at 0.7 to 1.4 times their measured conductivities, but Cr₂O₃ at 3.4 times.", "The strongest bonds set the cubic forces' share, which says little of a loosely held atom.", "The carriers' medians are weighted by the heat that each mode carries, and that of the free path needn't be the product of the other two. These medians follow whichever modes still carry the heat, so more scattering can raise them.", "Branches are counted from the lowest at each wavevector.", "The phonons' mesh has 1,331 wavevectors, and a listed mode's share of the heat is that of all its equivalent wavevectors together. The modes nearest Γ also stand for the longer waves that the mesh misses, so their shares, and those of the lowest frequencies, depend on the mesh.", "Tunnelling between branches is in the conductivity, and is left out of the shares of the heat and of the medians.", "The grains' walls are taken to scatter every phonon. The values by axis within one grain have the bulk crystal's tunnelling.", "The heat capacity and the diffusivity too are the vibrations' alone.", "Wavevectors q are in the reciprocal axes of the conventional cell.", "The values leave out spin–orbit coupling.", "The remaining notes are on the crystal's structure and ground state.", "In our tests on oxides, the gap in r²SCAN with a U missed measured ones by 0.5 eV on average, and was about as often too wide as too narrow.", "r²SCAN+U can choose the wrong magnetic order, or give one to a crystal that really has none."], "caution": "The crystal's structure or ground state is in some doubt; see the notes after the results.", "structure": {"cell": {"a": 5.193, "c": 4.481}, "sites": [["Co", "1a", 0, 0, 0], ["Sb", "2d", "1/3", "2/3", 0.5], ["O", "6k", 0.3516, 0, 0.263]], "relaxed_in": "r²SCAN+U (U = 2.3 eV on Co)", "starting_structure": "a calculated one from the Open Quantum Materials Database"}, "values": {"conductivity_W_per_m_K": 5.6, "conductivity_by_axis_W_per_m_K": {"a": 6.1, "b": 6.1, "c": 4.5}, "isotopically_pure_conductivity_W_per_m_K": 5.6, "conductivity_in_100_nm_grains_W_per_m_K": 4.2, "conductivity_by_axis_within_one_100_nm_grain_W_per_m_K": {"a": 4.6, "b": 4.6, "c": 3.5}, "frequency_below_which_heat_is_carried_in_100_nm_grains_cm-1": {"50%": 98, "90%": 338}, "percent_of_heat_by_the_lowest_three_branches_in_100_nm_grains": 65, "lattice_thermal_diffusivity_mm2_per_s": 1.7, "isochoric_heat_capacity_MJ_per_m3_K": 3.26, "heat_carriers": {"median_free_path_nm": 19, "median_speed_km_per_s": 3.1, "median_lifetime_ps": 5.0, "percent_of_heat_capacity_that_carries_half_the_heat": 1.1}, "frequency_below_which_heat_is_carried_cm-1": {"50%": 83, "90%": 299}, "percent_of_heat_by_frequency_cm-1": {"0 to 50": 28, "50 to 100": 35, "100 to 150": 13, "150 to 200": 5, "200 to 250": 4, "250 to 300": 4, "300 to 350": 3, "350 to 400": 1, "400 to 450": 1, "over 450": 5}, "percent_of_heat_by_branch": {"1": 14, "2": 33, "3": 26, "4": 4, "5": 1, "6": 1, "7 to 27": 22}, "modes_that_carry_the_most_heat": [{"branch": 2, "at": "q = (1/11, 0, 0)", "equivalent_wavevectors": 6, "frequency_cm-1": 25, "speed_km_per_s": 3.6, "lifetime_ps": 90, "percent_of_heat": 6.8}, {"branch": 3, "at": "q = (1/11, 0, 0)", "equivalent_wavevectors": 6, "frequency_cm-1": 47, "speed_km_per_s": 6.9, "lifetime_ps": 19, "percent_of_heat": 5.4}, {"branch": 2, "at": "q = (1/11, 0, 1/11)", "equivalent_wavevectors": 12, "frequency_cm-1": 32, "speed_km_per_s": 3.3, "lifetime_ps": 41, "percent_of_heat": 4.7}, {"branch": 3, "at": "q = (1/11, 0, 1/11)", "equivalent_wavevectors": 12, "frequency_cm-1": 56, "speed_km_per_s": 6.1, "lifetime_ps": 8.0, "percent_of_heat": 3.2}, {"branch": 3, "at": "q = (0, 0, 1/11)", "equivalent_wavevectors": 2, "frequency_cm-1": 34, "speed_km_per_s": 5.0, "lifetime_ps": 42, "percent_of_heat": 2.3}, {"branch": 3, "at": "q = (1/11, 1/11, 0)", "equivalent_wavevectors": 6, "frequency_cm-1": 81, "speed_km_per_s": 6.7, "lifetime_ps": 7.9, "percent_of_heat": 1.6}, {"branch": 3, "at": "q = (2/11, 0, 1/11)", "equivalent_wavevectors": 12, "frequency_cm-1": 97, "speed_km_per_s": 6.2, "lifetime_ps": 5.0, "percent_of_heat": 1.6}, {"branch": 2, "at": "q = (1/11, 0, 2/11)", "equivalent_wavevectors": 12, "frequency_cm-1": 49, "speed_km_per_s": 3.2, "lifetime_ps": 18, "percent_of_heat": 1.5}], "heat_capacity_weighted_anharmonic_linewidth_percent_of_frequency": 2.4, "cubic_forces_at_classical_thermal_displacements_percent_of_harmonic": 17, "four_phonon_percent_of_heat_carrying_phonons_scattering": 10, "tunnelling_percent_of_conductivity": 6}, "ground_state": {"method": "r²SCAN+U", "program": "dft", "energy_above_hull_meV_per_atom": 82, "magnetic_order": "antiferromagnetic"}, "notes_on_the_results": {"notes": ["The conductivity would be 12% higher without four-phonon scattering, and 1% higher in the relaxation-time approximation.", "Our own correction for the longest sound waves, which phono3py's mesh samples poorly, gives 10% of the conductivity.", "Tunnelling isn't calculated again for the mean values without four-phonon scattering, with one isotope of each element and in grains, but is held at 0.35 W/(m K).", "By the fitted force constants, the lowest optical mode at Γ is 118 cm⁻¹, moving the atoms mostly along c, with 94% of its kinetic energy on Sb; and the lowest mode of the waves that double the cell, at A, is 77 cm⁻¹, moving the atoms mostly perpendicular to c, with 75% of its kinetic energy on Sb and 25% on O.", "A separate calculation of its harmonic spectrum, by frozen waves, found no imaginary mode at its own wavevectors.", "The remaining notes are on the crystal's structure and ground state.", "The crystal lies 82 meV per atom above another structure of this formula, a measured one (COD 1530639) in space group P4_2/mnm."]}, "run_times": {"this_property": ["Drawing of randomly displaced supercells: 2 s on 4 vCPUs (Intel Xeon).", "r²SCAN+U single point, 56 runs (spin-polarised): from 25 s (54 atoms, 6 k-points) to 2.3 min (90 atoms, 2×2×2 k-mesh) on 16 vCPUs (AMD EPYC), summing to 49 min.", "PBEsol+U single point, 5 runs (18 atoms, spin-polarised): from 7 s (48 k-points) to 18 s (245 k-points) on 4 vCPUs (AMD EPYC), summing to 47 s.", "PBEsol+U search for the lowest filling of the orbitals, 2 runs (18 atoms, 18 k-points, spin-polarised, light settings): 4 to 15 s each on 4 vCPUs (AMD EPYC).", "PBEsol+U relaxation (18 atoms, 48 k-points, spin-polarised, 6 steps): 15 s on 4 vCPUs (AMD EPYC).", "PBEsol+U single point with band energies (18 atoms, 245 k-points, bands at 52 k-points, spin-polarised): 13 s on 16 vCPUs (AMD EPYC).", "PBEsol+U single point with band energies (18 atoms, 245 k-points, bands at 9 k-points, spin-polarised): 19 s on 4 vCPUs (AMD EPYC).", "PBEsol+U DFPT permittivity and Born charges with their ground state (18 atoms, 75 k-points, 144-point k-mesh for the field's response in a reduced basis, spin-polarised): 1.9 min on 16 vCPUs (AMD EPYC).", "phono3py and FourPhonon, phonon Boltzmann transport with three-phonon scattering and randomly sampled four-phonon processes, after a fit of force constants to given forces (9 atoms, 1,331 three-phonon q-points): 3.7 min on 16 vCPUs (AMD EPYC).", "Together these used 15 vCPU-hours."]}}